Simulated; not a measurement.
{"film": "Mo", "face": "Mo(321)", "precursor": "MoH2Cp2", "co_reactants": ["HCOOH"], "abbreviations": {"CpH": "cyclopentadiene, C5H6", "Cp": "cyclopentadienyl, C5H5"}, "about": "A calculated cycle of thermal atomic layer deposition (ALD), in growth on one face of the film itself, so it says nothing of nucleation on another material. Its values are calculated, and use a measurement only where they say so. The precursor and the process may never have been tried, and volatility wasn't calculated. * marks an adsorbed species, (g) a gas and (s) a solid. Formulas show which atoms are joined, and no multiple bonds.", "caveat": "In rev-vdW-DF2's tests of this slab with Cl, CO and an adatom, a finer k-mesh than the energies' moved an energy of adsorption by up to 0.02 eV (0.9%), a wider cell (where the site was the same) by 0.010 eV (0.5%), and more held layers by 0.007 eV (0.4%), where the percentages are of those energies' mean size.", "series": ["Thermal ALD on Mo(321) with HCOOH, in which the metal's precursor changes", "Thermal ALD on Mo(321) from MoH2Cp2, in which the co-reactant changes", "Thermal ALD from MoH2Cp2 and HCOOH, in which the film or its face changes"], "conditions": "MoH2Cp2 at 10 Pa for 2 s, then HCOOH at 100 Pa for 10 s, each followed by 5 s in vacuum.", "method": {"slab": "The slab was cut from the crystal at rev-vdW-DF2's lattice (a = 3.149 Å), and is 8.2 Å thick, with its lowest 45% of atoms held. It has narrow (110) terraces, between close-packed steps.", "dft": "Plane-wave PAW DFT in our DFT code. Each adsorbed fragment and each step was calculated alone on a slab about 11 to 14 Å wide. Learned potentials proposed poses and paths, and rev-vdW-DF2 gave the structures and the adsorbates' harmonic vibrations. r²SCAN+rVV10, optB88-vdW and RPBE are single points on those. optB88-vdW is close kin to rev-vdW-DF2, so their agreement shows little. RPBE has no dispersion, and can leave a molecule unbound on those structures, which acts as a false barrier to its landing, so its kinetics means little for bulky precursors.", "network": "The steps were listed by rule: the loss of each ligand, the scissions of small fragments, chosen transfers of H and of ligands, and the ways to volatile products. A step outside that list may be faster. A metal complex or silane that any of our cycles doses is taken only in the pose in which it lands, even where a step makes it on the face. Some have a form that is lower by 0.2 to about 2 eV, so such a step can be far too slow. A larger ligand breaks down only by the one or two routes that a rough search with the learned potential PET-MAD found easiest, and takes H in one order. That choice matters: for one Ru precursor, adding other cycles' carbon fragments cut the growth 7 to 600 times, and the precursor's own deposition thousands of times.", "rates": "Harmonic transition-state theory, on the adsorbates' own modes less a saddle's lowest, with those under 50 cm⁻¹ raised to that, and ideal gases with their full entropy. There's no tunnelling, and equivalent paths count once. Diffusion and a molecule's landing in its adsorbed state are assumed to have no barrier. An atom joins or leaves a solid, with no barrier, as a bare adatom. On a flat face a lone one usually lies well above the solid, so the last ligand may leave more easily at a real step or island. A metal atom can also do so with one of the face's O, as at a kink, and in a further run with one halogen. Either can give etching, which may or may not be real. Where DFT's layers of a compound film's own elements, or of Al or Zn, gather into islands, atoms also pass straight between those and the solids, which can speed etching as well as growth, though a step's values are a lone adatom's. Other atoms first have to leave theirs.", "simulation": "Our own mean-field rate equations, with 15 sites a nm² and nothing fitted to measurements, ran from the clean face for up to 100 cycles. Residues can go on building up for thousands, so even a growth that isn't marked as still changing may later fall, or stop. By-products never return, one with a metal, Si or B but no C or H leaves no faster than its vapour pressure in that functional allows (where it isn't also a reactant, and the calculated solids and 100 Pa of O2 can make it up; RPBE's is often many powers of ten above the others', and can give false etching), and the face keeps its structure. In a cycle, residues stay on top and block the face, and a solid that their chemical potentials favour is only noted. The precursor was also run by itself, on the steps that all its cycles on this face share, and once more with its metal's carbides, nitrides, oxides and phosphides free to grow and one atomic layer of the film within reach. Any carbon of its own can also become graphite, with no barrier, in a third such run, and in no other. In those three its own O, and its N except on a nitride, are crowded as its other fragments are. No other solid has a surface of its own, so the model can miss the growth of an oxide that ends a real window. The cycles ended sooner only where they repeated exactly, or were very slow to integrate. Any others are marked as still changing if their deposit varied by over 5% plus 0.005 atoms a nm² in the last 30, unless they swing. A swing's mean can depend on the time steps. Bare foreign adatoms that are under 1e-20 a site name no solid, unless the face also holds islands of them, or bare carbon chains.", "crowding": "A fragment's binding weakens as in DFT's layers of it, or of one with the same two or more atoms other than H, and steeply beyond the densest, which a small cell can make too sharp for a large ligand. Any other, and NH3, is raised by the layer's spreading pressure times its van der Waals footprint, and if it's volatile by at most its binding. Any attraction in DFT's layers is left out, unless single atoms gather into islands. A gas with a calculated vapour pressure counts as volatile above 1e-4 Pa, a sharp switch that can itself start or stop the growth. Only this cycle's own layers lend their curves, so another cycle on this face may crowd the same fragment differently. A molecule that may lie on top of the layer takes almost no room, so one that evaporates slowly can pile up past a layer. A metal complex's saddle is raised as its reactants are, and any other by the mean of its two sides. There are no hydrogen bonds between unlike species, so NH3 and H2O are hindered too much. In 5678 of our rev-vdW-DF2 calculations of a fragment or a saddle in a layer of another, made after this rule was chosen, the mean rise was 0.52 eV, and 0.80 eV by this rule, whose mean error was 0.50 eV (77% of the rises' mean size). 40% of those layers were of O, CO, Cl or F, and 75% on pure metals. A full layer can jam, since a step's products need their whole size in it, which can give a false lack of growth. Growth can be very sensitive to those sizes: making one residue 7% smaller cut one cycle's a hundredfold, and giving fragments that differ only in H their own sizes, in place of one, moved some onsets by over 200 K, in several functionals alike. The model also assumes that H crowds only H, that bare metal atoms crowd only each other, that a co-reactant's own O, N, halogen, Si, B, Al or Zn species crowd only each other (but for O beside a halide or oxide precursor), and that all the rest crowd each other. In DFT's layers those groups do crowd each other. The assumption stands in for a real layer's defects and for reactions on top of it, so the groups' amounts can add up to more than a real face holds. One further run has a single group. Where a layer was calculated in two cells, and its lone fragment binds more strongly in the wider one than in the narrower, that gain is left out, as is any smaller repulsion."}, "checks_against_measurements": ["This model missed our pass mark against published processes (70% of each outcome right, and temperatures within 50 K, better than guessing their median and 75% in order). So did an earlier version, whose cases guided its changes. It ran at its own doses, on flat faces, and is fitted to no case, but wasn't built blind to any. Growth counted, self-limited or not, at any temperature that the paper tried, unless one foreign solid stayed favoured. The figures are rev-vdW-DF2's. Its new cases are too few for a pass. Of 6 processes that grew the metal, it grew it in 3, but all of those are just old cases with one more dose. In 6 that grew an oxide or a nitride, it grew no metal, but nothing else either. For 7 precursors, its temperatures of decomposition were a mean 219 K from the published ones (42% of the absolute temperature; +162 K with its sign), or 120 K (23%; +40 K) if their carbon can become graphite, against 85 K for guessing their median. Many of the published ones are only upper bounds, and one is disputed. On the old cases, which are no test of the changes, it grew the metal in 19 of the 24 that did (RPBE in 4, and rev-vdW-DF2 in 2 if every adsorbate crowds every other), and wrongly in 3 of the 11 that didn't. It was off by 78 K (16%; +58 K) in 18 lowest reported temperatures of growth, against 47 K for guessing, and by 267 K (50%; +255 K) in 8 of decomposition, or 126 K (24%; +37 K) with graphite, against 86 K. Temperatures outside 50 to 650 °C count as those ends, and without graphite 9 of the 15 precursors didn't decompose below 650 °C. Most of the processes that grew the metal burn the ligands of Ru, Rh or Ir, and none confirms the model's growth from a chloride, or of a silicide or an aluminide.", "Against the tabulated enthalpies of 26 whole reactions of 12 precursors (halides, carbonyls and RuO₄), for each molecule of precursor, the mean absolute error was 1.57 eV (47% of the mean size) in rev-vdW-DF2, 1.59 (47%) in r²SCAN+rVV10, 1.94 (57%) in optB88-vdW and 1.76 (52%) in RPBE. Every one was too far uphill in every method, so the methods' spread doesn't show this error. VASP repeated three of them in all but RPBE, and was a further 0.05 to 0.36 eV uphill (2% to 13% of the error). In rev-vdW-DF2, 93 differences between them of over 0.3 eV (5.1 on average) were 15% off, and 95% had the right sign. So rev-vdW-DF2 missed our pass mark (0.5 eV and 15%). For 3 that burn two precursors' ligands, the mean absolute error was 5.53 eV (8.9% of the mean size) in rev-vdW-DF2, 4.46 (7.1%) in r²SCAN+rVV10, 5.67 (9.1%) in optB88-vdW and 4.88 (7.8%) in RPBE. So rev-vdW-DF2 missed our pass mark (the same).", "Against 15 barriers of small molecules on Ru, Rh, Ir and NiAl, derived from measurements (three are those of functionals that match molecular beams, one of them RPBE), the mean absolute error was 0.41 eV (46% of the mean size) in rev-vdW-DF2, 0.50 (55%) in r²SCAN+rVV10, 0.35 (39%) in optB88-vdW and 0.16 (18%) in RPBE. On average rev-vdW-DF2 put the 7 from the gas 0.56 eV (77%) too low, the 5 splittings on the surface 0.29 eV (31%) too low and the 3 recombinations 0.28 eV (22%) too high. In rev-vdW-DF2, 29 differences between them of over 0.2 eV (0.87 on average) were 58% off, and 86% had the right sign. So rev-vdW-DF2 missed our pass mark (0.2 eV and 25%, with differences under 50% off and 85% right in sign). RPBE met it. Trends between faces are barely tested. No measured case had a halogen, a precursor or a large ligand, or was on Mo or a silicide.", "Against 9 binding energies of H, O and small molecules on Ru, Rh and Ir, derived from measurements, the mean absolute error was 0.33 eV (29% of the mean size) in rev-vdW-DF2, 0.49 (43%) in r²SCAN+rVV10, 0.33 (29%) in optB88-vdW and 0.29 (25%) in RPBE. In rev-vdW-DF2, all of them were too strong. RPBE's error is mostly that of NH₃ and two alkanes, which it binds too weakly or not at all. In rev-vdW-DF2, 7 differences between them of over 0.2 eV (0.61 on average) were 25% off, and 100% had the right sign. So rev-vdW-DF2 missed our pass mark (0.2 eV and 25%, with differences under 50% off and 85% right in sign). Trends between faces are barely tested. No measured case had a halogen, a precursor or a large ligand, or was on Mo or a compound."], "this_network": {"fragments": 61, "steps": {"with a saddle": 93, "with no saddle on their lowest proposed path": 3, "with an estimated top": 3, "left out for want of a value": 1}, "layers": 13, "left_out": ["MoH2Cp2* + H* → MoHCp2* + H2*"]}, "how_steps_are_given": "Each functional's list is the reaction energy and the barrier (electronic, in eV), and log10 of the rate constant per second at 200, 300 and 400 °C. All are for the bare face, and count from reactants that lie apart, so crowding changes them. A rate is the constant times each reactant's coverage, and a landing's is for one site at its dose's pressure. The bonds and the prefactor are rev-vdW-DF2's, and the prefactor goes with the electronic barrier at 300 °C. The lists of fastest steps rank only scissions, chosen transfers and desorption, and not additions or most other reverse steps, which may be faster.", "cycle": {"simulation": "rev-vdW-DF2's at 400 °C", "outcome": "self-limited growth", "its last cycle's balance for each Mo atom, to two figures, without traces but with side reactions, which an endless supply of gas can make huge": "MoH2Cp2(g) + 6.1e+06 HCOOH(g) → Mo(s) + 6.1e+06 CO2(g) + 21 CO(g) + 6.1e+06 H2(g) + 0.95 H2O(g)", "route": "One closed route along that cycle's net flows, for one unit of Mo. Others run beside it, so its net reaction needn't be the balance.", "net": {"reaction": "MoH2Cp2(g) + 10 HCOOH(g) → Mo(s) + 20 CO(g) + 16 H2(g)", "electronic energy, and free energy at 200, 300 and 400 °C with each gas at 1 bar, in eV": {"rev-vdW-DF2": [23.57, 2.91, -0.56, -4.05], "r²SCAN+rVV10": [25.7, 5.05, 1.58, -1.92], "optB88-vdW": [21.8, 1.14, -2.33, -5.82], "RPBE": [19.89, -0.77, -4.24, -7.73]}, "agreement": "The functionals disagree on the sign at 300 °C, where they differ by up to 5.82 eV, or 267% of its mean size.", "by_other_methods": {"about": "Enthalpy at 298 K, partly from measurement. The gases and the solid's free atoms are in each method, in Gaussians, with rev-vdW-DF2's vibrations. The atoms condense by their elements' measured enthalpies of sublimation (CRC Handbook, 2000), and a compound forms from its elements in rev-vdW-DF2. It has no spin–orbit coupling, whose lowering of a heavy atom would put deposition further downhill. No rate or simulation uses it. Against the tabulated enthalpies of 12 reductions of gaseous halides and oxides by H₂, the mean absolute error was 0.46 eV (20% of the mean size) in ωB97M-V, 0.55 (23%) in ωB97M(2) and 0.35 (15%) in CCSD(T). So ωB97M-V missed our pass mark (0.5 eV and 15%). On the 26 reactions by which the slabs' methods were checked, the mean absolute error was 0.72 eV (21% of the mean size) in ωB97M-V, 0.85 (25%) in ωB97M(2) and 0.32 (9.4%) in CCSD(T). On the 3 that burn ligands, the mean absolute error was 1.68 eV (2.7% of the mean size) in ωB97M-V, 1.68 (2.7%) in ωB97M(2) and 0.32 (2.1%) in CCSD(T) (on the 1 that gave a value). No scored case had Rh or Ir.", "enthalpy_at_25_°C_eV": {"CCSD(T)": 12.96, "ωB97M-V": 14.19, "ωB97M(2)": 14.05}}}, "doses": [{"dose": "MoH2Cp2", "sum": "MoH2Cp2(g) + 2 O* → Mo(s) + 2 CO(g) + 6 H2(g) + 4 C2*", "steps": [{"step": "MoH2Cp2(g) → MoH2Cp2*", "rev-vdW-DF2": [-4.55, 0.0, 3.7, 3.7, 3.7], "r²SCAN+rVV10": [-5.07, 0.0, 3.7, 3.7, 3.7], "optB88-vdW": [-4.32, 0.0, 3.7, 3.7, 3.7], "RPBE": [-2.2, 0.0, 3.7, 3.7, 3.7]}, {"step": "MoH2Cp2* → MoH2(Cp)* + (Cp)*", "rev-vdW-DF2": [-1.69, 0.01, 12.4, 12.5, 12.5], "r²SCAN+rVV10": [-1.85, 0.0, 12.5, 12.6, 12.6], "optB88-vdW": [-1.55, 0.0, 12.8, 12.8, 12.7], "RPBE": [-1.5, 0.0, 13.0, 13.0, 12.9], "bonds_at_the_saddle": "Mo–C 2.85 Å", "log10_prefactor": 12.6}, {"step": "MoH2(Cp)* → MoH(Cp)* + H*", "rev-vdW-DF2": [-0.13, 0.26, 10.7, 11.1, 11.5], "r²SCAN+rVV10": [-0.17, 0.28, 10.4, 10.9, 11.3], "optB88-vdW": [-0.17, 0.26, 10.6, 11.1, 11.4], "RPBE": [-0.21, 0.26, 10.6, 11.1, 11.4], "bonds_at_the_saddle": "Mo–H 3.14 Å", "log10_prefactor": 13.4}, {"step": "MoH(Cp)* → Mo(Cp)* + H*", "rev-vdW-DF2": [-0.07, 0.18, 12.0, 12.2, 12.4], "r²SCAN+rVV10": [-0.07, 0.18, 11.9, 12.2, 12.4], "optB88-vdW": [-0.09, 0.18, 12.0, 12.2, 12.4], "RPBE": [-0.11, 0.16, 12.2, 12.4, 12.6], "bonds_at_the_saddle": "Mo–H 2.37 Å", "log10_prefactor": 13.8}, {"step": "Mo(Cp)* → Mo(cyclo[CCHCHCHCH])* + H*", "rev-vdW-DF2": [-0.52, 0.48, 9.5, 10.2, 10.7], "r²SCAN+rVV10": [-0.58, 0.54, 8.8, 9.7, 10.2], "optB88-vdW": [-0.55, 0.51, 9.2, 9.9, 10.5], "RPBE": [-0.54, 0.54, 8.9, 9.7, 10.3], "bonds_at_the_saddle": "C–H 1.61 Å", "log10_prefactor": 14.4}, {"step": "Mo(cyclo[CCHCHCHCH])* → Mo* + cyclo[CCHCHCHCH]*", "rev-vdW-DF2": [0.09, 0.52, 6.5, 7.6, 8.4], "r²SCAN+rVV10": [0.08, 0.54, 6.3, 7.5, 8.3], "optB88-vdW": [-0.08, 0.36, 8.2, 9.0, 9.6], "RPBE": [-0.39, 0.11, 10.9, 11.3, 11.5], "bonds_at_the_saddle": "Mo–C 2.69 Å", "log10_prefactor": 12.2}, {"step": "(Cp)* → cyclo[CCHCHCHCH]* + H*", "rev-vdW-DF2": [-0.28, 0.66, 6.9, 8.0, 8.7], "r²SCAN+rVV10": [-0.35, 0.7, 6.6, 7.7, 8.4], "optB88-vdW": [-0.29, 0.69, 6.7, 7.7, 8.5], "RPBE": [-0.28, 0.68, 6.7, 7.8, 8.6], "bonds_at_the_saddle": "C–H 1.63 Å", "log10_prefactor": 13.8}, {"step": "cyclo[CCHCHCHCH]* → CHCHCHCHC*", "times": "2", "rev-vdW-DF2": [-0.5, 1.06, 3.4, 5.1, 6.3], "r²SCAN+rVV10": [-0.57, 1.11, 2.9, 4.7, 6.0], "optB88-vdW": [-0.32, 1.24, 1.4, 3.5, 4.9], "RPBE": [0.07, 1.59, -2.3, 0.4, 2.3], "bonds_at_the_saddle": "C–C 1.92 Å", "log10_prefactor": 14.4}, {"step": "CHCHCHCHC* → CHCHC* + C2H2*", "times": "2", "rev-vdW-DF2": [-0.55, 0.79, 5.2, 6.6, 7.6], "r²SCAN+rVV10": [-0.65, 0.81, 5.0, 6.4, 7.4], "optB88-vdW": [-0.61, 0.78, 5.3, 6.7, 7.6], "RPBE": [-0.88, 0.73, 5.9, 7.2, 8.1], "bonds_at_the_saddle": "C–C 1.94 Å", "log10_prefactor": 13.6}, {"step": "CHCHC* → CHC* + CH*", "times": "2", "rev-vdW-DF2": [-0.34, 0.89, 4.5, 6.1, 7.2], "r²SCAN+rVV10": [-0.42, 0.95, 3.9, 5.5, 6.7], "optB88-vdW": [-0.24, 1.05, 2.9, 4.7, 6.0], "RPBE": [-0.14, 1.14, 2.0, 3.9, 5.4], "bonds_at_the_saddle": "C–C 1.87 Å", "log10_prefactor": 13.9}, {"step": "C2H2* → CHC* + H*", "times": "2", "rev-vdW-DF2": [-0.31, 0.71, 7.3, 8.4, 9.2], "r²SCAN+rVV10": [-0.37, 0.75, 6.9, 8.1, 8.9], "optB88-vdW": [-0.28, 0.79, 6.4, 7.7, 8.6], "RPBE": [-0.19, 0.89, 5.4, 6.8, 7.9], "bonds_at_the_saddle": "C–H 1.55 Å", "log10_prefactor": 14.6}, {"step": "CHC* → C2* + H*", "times": "4", "rev-vdW-DF2": [-0.21, 0.73, 6.6, 7.7, 8.6], "r²SCAN+rVV10": [-0.31, 0.73, 6.5, 7.7, 8.5], "optB88-vdW": [-0.24, 0.76, 6.2, 7.4, 8.3], "RPBE": [-0.24, 0.77, 6.1, 7.3, 8.2], "bonds_at_the_saddle": "C–H 1.43 Å", "log10_prefactor": 14.1}, {"step": "CH* → C* + H*", "times": "2", "rev-vdW-DF2": [-0.18, 0.76, 6.0, 7.2, 8.1], "r²SCAN+rVV10": [-0.26, 0.78, 5.8, 7.1, 8.0], "optB88-vdW": [-0.19, 0.8, 5.6, 6.9, 7.9], "RPBE": [-0.2, 0.76, 6.0, 7.2, 8.1], "bonds_at_the_saddle": "C–H 1.55 Å", "log10_prefactor": 13.9}, {"step": "C* + O* → CO*", "times": "2", "rev-vdW-DF2": [1.35, 1.9, -6.9, -3.4, -0.9], "r²SCAN+rVV10": [1.5, 2.06, -8.6, -4.8, -2.1], "optB88-vdW": [1.36, 1.9, -6.9, -3.4, -0.9], "RPBE": [1.21, 1.83, -6.2, -2.8, -0.4], "bonds_at_the_saddle": "C–O 1.81 Å", "log10_prefactor": 13.3}, {"step": "CO* → CO(g)", "times": "2", "rev-vdW-DF2": [2.23, 2.23, -7.3, -3.2, -0.4], "r²SCAN+rVV10": [2.42, 2.42, -9.3, -4.9, -1.8], "optB88-vdW": [2.12, 2.12, -6.1, -2.3, 0.4], "RPBE": [1.59, 1.59, -0.5, 2.4, 4.4], "log10_prefactor": 16.4}, {"step": "2 H* → H2*", "times": "6", "rev-vdW-DF2": [1.09, 1.13, 1.6, 3.8, 5.3], "r²SCAN+rVV10": [1.22, 1.23, 0.1, 2.6, 4.3], "optB88-vdW": [1.1, 1.15, 1.4, 3.6, 5.1], "RPBE": [1.1, 1.13, 1.5, 3.7, 5.2], "bonds_at_the_saddle": "H–H 1.11 Å", "log10_prefactor": 13.7}, {"step": "H2* → H2(g)", "times": "6", "rev-vdW-DF2": [0.44, 0.44, 10.3, 11.0, 11.5], "r²SCAN+rVV10": [0.57, 0.57, 8.9, 9.9, 10.5], "optB88-vdW": [0.41, 0.41, 10.6, 11.3, 11.8], "RPBE": [0.27, 0.27, 12.1, 12.5, 12.8], "log10_prefactor": 14.9}, {"step": "Mo* → Mo(s)", "reaction_energy_eV": {"rev-vdW-DF2": -0.52, "r²SCAN+rVV10": -0.58, "optB88-vdW": -0.5, "RPBE": -0.5}}]}, {"dose": "HCOOH", "sum": "10 HCOOH(g) + 4 C2* → 18 CO(g) + 10 H2(g) + 2 O*", "steps": [{"step": "HCOOH(g) → HCOOH*", "times": "10", "rev-vdW-DF2": [-1.76, 0.0, 5.1, 5.0, 5.0], "r²SCAN+rVV10": [-2.05, 0.0, 5.1, 5.0, 5.0], "optB88-vdW": [-1.76, 0.0, 5.1, 5.0, 5.0], "RPBE": [-1.07, 0.0, 5.1, 5.0, 5.0]}, {"step": "HCOOH* → COOH* + H*", "times": "10", "rev-vdW-DF2": [-0.6, 0.31, 10.7, 11.1, 11.4], "r²SCAN+rVV10": [-0.69, 0.3, 10.9, 11.2, 11.5], "optB88-vdW": [-0.58, 0.37, 10.1, 10.6, 10.9], "RPBE": [-0.54, 0.45, 9.2, 9.9, 10.3], "bonds_at_the_saddle": "C–H 1.41 Å", "log10_prefactor": 13.8}, {"step": "COOH* → CO2* + H*", "times": "10", "rev-vdW-DF2": [-1.23, 0.57, 8.4, 9.1, 9.6], "r²SCAN+rVV10": [-1.33, 0.66, 7.5, 8.4, 9.0], "optB88-vdW": [-1.24, 0.63, 7.7, 8.6, 9.2], "RPBE": [-0.97, 0.83, 5.7, 6.9, 7.7], "bonds_at_the_saddle": "O–H 1.24 Å", "log10_prefactor": 14.1}, {"step": "CO2* → CO* + O*", "times": "10", "rev-vdW-DF2": [-1.21, 0.42, 8.7, 9.5, 10.0], "r²SCAN+rVV10": [-1.28, 0.46, 8.3, 9.1, 9.7], "optB88-vdW": [-1.2, 0.41, 8.9, 9.6, 10.1], "RPBE": [-1.24, 0.45, 8.4, 9.2, 9.8], "bonds_at_the_saddle": "C–O 1.65 Å", "log10_prefactor": 13.1}, {"step": "C2* + O* → CCO*", "times": "4", "rev-vdW-DF2": [1.62, 1.89, -7.2, -3.7, -1.3], "r²SCAN+rVV10": [1.78, 2.08, -9.2, -5.4, -2.7], "optB88-vdW": [1.64, 1.9, -7.4, -3.8, -1.4], "RPBE": [1.56, 1.85, -6.9, -3.4, -1.0], "bonds_at_the_saddle": "C–O 1.71 Å", "log10_prefactor": 12.9}, {"step": "CCO* → CO* + C*", "times": "4", "rev-vdW-DF2": [0.04, 0.85, 4.3, 5.8, 6.9], "r²SCAN+rVV10": [0.06, 0.98, 2.9, 4.7, 6.0], "optB88-vdW": [0.04, 0.85, 4.3, 5.8, 6.9], "RPBE": [0.0, 0.85, 4.3, 5.9, 6.9], "bonds_at_the_saddle": "C–C 1.98 Å", "log10_prefactor": 13.3}, {"step": "C* + O* → CO*", "times": "4", "values": "as above"}, {"step": "CO* → CO(g)", "times": "18", "values": "as above"}, {"step": "2 H* → H2*", "times": "10", "values": "as above"}, {"step": "H2* → H2(g)", "times": "10", "values": "as above"}]}]}, "competing_reactions": {"fastest_steps_of_each_reactant_and_ligand": {"MoH2Cp2*": [{"step": "MoH2Cp2* → MoHCp2* + H*", "rev-vdW-DF2": [-1.11, 0.08, 12.9, 12.9, 12.9], "r²SCAN+rVV10": [-1.23, 0.06, 13.0, 13.0, 13.0], "optB88-vdW": [-1.01, 0.16, 11.9, 12.1, 12.2], "RPBE": [-0.83, 0.1, 12.6, 12.6, 12.7], "bonds_at_the_saddle": "Mo–H 2.17 Å", "log10_prefactor": 13.5}, {"step": "MoH2Cp2* → MoH2(Cp)* + (Cp)*", "values": "as above"}, {"step": "MoH2Cp2* → MoH2(cyclo[CCHCHCHCH])(Cp)* + H*", "rev-vdW-DF2": [-1.48, 0.39, 9.5, 9.9, 10.2], "r²SCAN+rVV10": [-1.65, 0.44, 9.0, 9.5, 9.8], "optB88-vdW": [-1.28, 0.57, 7.5, 8.3, 8.8], "RPBE": [-0.88, 0.81, 5.0, 6.2, 7.0], "bonds_at_the_saddle": "C–H 1.58 Å", "log10_prefactor": 13.3}, {"step": "MoH2Cp2* → MoH2Cp2(g)", "rev-vdW-DF2": [4.55, 4.55, -32.3, -23.6, -17.6], "r²SCAN+rVV10": [5.07, 5.07, -37.7, -28.1, -21.4], "optB88-vdW": [4.32, 4.32, -29.7, -21.5, -15.8], "RPBE": [2.2, 2.2, -7.2, -2.9, 0.0], "log10_prefactor": 16.4}], "HCOOH*": [{"step": "HCOOH* → HCO* + OH*", "rev-vdW-DF2": [-1.83, 0.24, 10.8, 11.1, 11.4], "r²SCAN+rVV10": [-1.98, 0.25, 10.7, 11.0, 11.3], "optB88-vdW": [-1.85, 0.22, 11.0, 11.3, 11.6], "RPBE": [-1.63, 0.52, 7.7, 8.6, 9.3], "bonds_at_the_saddle": "C–O 1.73 Å", "log10_prefactor": 13.2}, {"step": "HCOOH* → COOH* + H*", "values": "as above"}, {"step": "HCOOH* → CHOH* + O*", "rev-vdW-DF2": [-1.11, 0.4, 8.9, 9.5, 10.0], "r²SCAN+rVV10": [-1.12, 0.44, 8.4, 9.1, 9.7], "optB88-vdW": [-1.1, 0.39, 8.9, 9.6, 10.0], "RPBE": [-0.76, 0.89, 3.6, 5.2, 6.3], "bonds_at_the_saddle": "O–C 1.80 Å", "log10_prefactor": 13.0}, {"step": "HCOOH* → HCOOH(g)", "rev-vdW-DF2": [1.76, 1.76, -1.1, 2.1, 4.2], "r²SCAN+rVV10": [2.05, 2.05, -4.2, -0.5, 2.1], "optB88-vdW": [1.76, 1.76, -1.1, 2.1, 4.2], "RPBE": [1.07, 1.07, 6.3, 8.2, 9.5], "log10_prefactor": 17.5}], "(Cp)*": [{"step": "(Cp)* → cyclo[CCHCHCHCH]* + H*", "values": "as above"}]}, "the_precursor_alone": {"about": "One dose and purge of the precursor on the clean face at 400 °C, in rev-vdW-DF2's simulation.", "gases_given_off_less_taken_up_per_nm2": {"H2(g)": 7.7, "MoH2Cp2(g)": -1.3}, "left_on_each_nm2": {"C2*": 5.4, "C*": 2.0}, "one_of_its_routes": "MoH2Cp2(g) → Mo(s) + 6 H2(g) + 4 C2* + 2 C*", "steps": [{"step": "MoH2Cp2(g) → MoH2Cp2*", "values": "as above"}, {"step": "MoH2Cp2* → MoHCp2* + H*", "values": "as above"}, {"step": "MoHCp2* → MoCp2* + H*", "rev-vdW-DF2": [-0.3, 0.05, 12.5, 12.5, 12.6], "r²SCAN+rVV10": [-0.4, 0.05, 12.5, 12.5, 12.6], "optB88-vdW": [-0.3, 0.04, 12.6, 12.6, 12.6], "RPBE": [-0.33, 0.03, 12.6, 12.6, 12.7], "bonds_at_the_saddle": "Mo–H 2.43 Å", "log10_prefactor": 12.9}, {"step": "MoCp2* → Mo(Cp)* + (Cp)*", "rev-vdW-DF2": [-0.48, 0.27, 10.6, 11.0, 11.3], "r²SCAN+rVV10": [-0.46, 0.29, 10.4, 10.8, 11.2], "optB88-vdW": [-0.51, 0.29, 10.3, 10.8, 11.1], "RPBE": [-0.66, 0.31, 10.2, 10.7, 11.0], "bonds_at_the_saddle": "Mo–C 3.16 Å", "log10_prefactor": 13.4}, {"step": "Mo(Cp)* → Mo(cyclo[CCHCHCHCH])* + H*", "values": "as above"}, {"step": "Mo(cyclo[CCHCHCHCH])* → Mo* + cyclo[CCHCHCHCH]*", "values": "as above"}, {"step": "(Cp)* → cyclo[CCHCHCHCH]* + H*", "values": "as above"}, {"step": "cyclo[CCHCHCHCH]* → CHCHCHCHC*", "times": "2", "values": "as above"}, {"step": "CHCHCHCHC* → CHCHC* + C2H2*", "times": "2", "values": "as above"}, {"step": "CHCHC* → CHC* + CH*", "times": "2", "values": "as above"}, {"step": "C2H2* → CHC* + H*", "times": "2", "values": "as above"}, {"step": "CHC* → C2* + H*", "times": "4", "values": "as above"}, {"step": "CH* → C* + H*", "times": "2", "values": "as above"}, {"step": "2 H* → H2*", "times": "6", "values": "as above"}, {"step": "H2* → H2(g)", "times": "6", "values": "as above"}, {"step": "Mo* → Mo(s)", "values": "as above"}]}, "by_thermodynamics": {"about": "Each reactant's most favourable overall reaction by itself or with the film, whatever its rate, among the calculated solids and this network's gases, by rev-vdW-DF2's free energy at 300 °C.", "MoH2Cp2": {"reaction": "19 Mo(s) + MoH2Cp2(g) → 10 Mo2C(s) + 6 H2(g)", "electronic energy, and free energy at 200, 300 and 400 °C with each gas at 1 bar, in eV": {"rev-vdW-DF2": [-7.08, -11.15, -11.71, -12.3], "r²SCAN+rVV10": [-6.01, -10.07, -10.64, -11.23], "optB88-vdW": [-6.64, -10.7, -11.27, -11.86], "RPBE": [-4.25, -8.32, -8.88, -9.47]}, "agreement": "The functionals agree on the sign at 300 °C, where they differ by up to 2.83 eV, or 27% of its mean size."}, "HCOOH": {"reaction": "3 Mo(s) + HCOOH(g) → Mo2C(s) + MoO2(s) + H2(g)", "electronic energy, and free energy at 200, 300 and 400 °C with each gas at 1 bar, in eV": {"rev-vdW-DF2": [-2.92, -2.76, -2.68, -2.61], "r²SCAN+rVV10": [-3.05, -2.89, -2.81, -2.74], "optB88-vdW": [-3.18, -3.03, -2.95, -2.87], "RPBE": [-1.71, -1.56, -1.48, -1.4]}, "agreement": "The functionals agree on the sign at 300 °C, where they differ by up to 1.47 eV, or 59% of its mean size."}}, "decomposition_in_the_gas": {"method": "Single points in Gaussian bases in our DFT code, on PBE0-D3(BJ) structures, for the single steps that a search with the learned potential OrbMol-v2 found likeliest. Saddles have transition-state theory's rates, and bonds that break without one a ceiling, from rejoining at every collision. The rates are for 10 Pa of the vapour in 100 Pa of N2, and are forward ones alone, so less is lost where the products rejoin. Surfaces, chains and routes of several steps aren't counted, and can be far faster. Against 5 measured rates of silanes' and aluminium alkyls' eliminations at high pressure, the rates were off by a mean factor of 18.1 in ωB97M-V, 19.8 in PBE0-D3(BJ) and 86.0 in r²SCAN-D4. As free-energy barriers, in ωB97M-V, 8 differences between them of over 0.2 eV (0.68 on average) were 29% off, and 100% had the right sign. So ωB97M-V missed our pass mark (tenfold, with differences under 50% off and 85% right in sign). No transition metal's rate was checked, nor the slowing at low pressure. These rates aren't in the simulation.", "MoH2Cp2": {"fastest_at_400_°C": "MoH2Cp2 → MoCp2 + H2", "doubts": ["Some of these results are doubtful; see the notes after them."], "log10 of a ceiling on the calculated channels' forward rate per second at 200, 300 and 400 °C": {"ωB97M-V": [-1.3, 1.6, 3.7], "PBE0-D3(BJ)": [-1.9, 1.2, 3.3], "r²SCAN-D4": [-2.4, 0.8, 3.0], "ωB97M(2)": [-4.0, -0.6, 1.8]}, "notes_on_the_results": {"doubts": ["The fastest channel, MoH2Cp2 → MoCp2 + H2, needs a change of spin, so its real rate may be lower by many powers of ten.", "CCSD(T)'s barrier of MoH2Cp2 → MoCp2 + H2 isn't given, as its restricted orbitals can't hold opposed spins."]}}, "HCOOH": {"fastest_at_400_°C": "HCOOH → H2O + CO", "log10 of the calculated channels' forward rate per second at 200, 300 and 400 °C": {"ωB97M-V": [-18.4, -13.1, -9.4], "PBE0-D3(BJ)": [-18.0, -12.8, -9.1], "r²SCAN-D4": [-16.7, -11.7, -8.2], "ωB97M(2)": [-18.3, -13.0, -9.3], "CCSD(T)": [-18.4, -13.1, -9.3]}}}}, "simulated_growth": {"about": "Simulated every 25 °C. Growth is the metal's atoms a nm² in the last cycle, and counts from 0.15. It's unlimited, as in chemical vapour deposition, if it's over 30 or if a dose of the precursor by itself still deposits over a quarter as much after 200 to 1,900 s of it, on the shared steps, which lack any traps or routes that this cycle's add. That deposit may then still be changing, by tenfold or more. What one reactant deposits otherwise is named at about that share, and etching is a net loss of the metal. Such rates assume an endless supply of gas. Self-limited growth needn't be saturated, since the cycle may clear the residues that stop a reactant by itself. A window is where growth is self-limited, the metal's share of the deposit is within 9 at.% of the film's, the precursor doesn't go on depositing with its residues, and no foreign solid is named. One is named only if it's favoured at the end of every dose (in unlimited growth, of the precursor's), among the elements and the incomplete set of compounds, nearly all binary, that were calculated. The face also has to hold over one atom a nm² of each of its foreign elements, even if only in whole ligands, so a solid may be favoured within a window too. Of several, the one that gains most for each of its atoms is named, though another may be more stable. All four functionals put every checked deposition from a halide, a carbonyl or RuO4 too far uphill, by about half of its enthalpy's mean size, so a lack of growth, or etching, may be false even where they agree.", "doubt": "In the model all sites are alike, and each fragment and top has the best place that was found, so on this face every site can act as the step's edge, and the terraces have no paths of their own. As the precursor lands, a ligand already lets go of much of its hold on the metal, so its binding includes that, and its first barriers aren't those of the whole molecule. Whether a search finds such a form is partly chance, and can make similar precursors' binding differ by over 2 eV. The precursor's carbon has no sink in the model's main runs, so any that stays shuts the face, and limits the growth by assumption. A lack of deposition by the precursor alone, or a window's upper end, is therefore no sign that it's stable. In the other limit, if its carbon can also become graphite with no barrier, which may be too easy, the precursor alone first goes on depositing at 150 °C in rev-vdW-DF2. Only bare C atoms and chains become graphite, so any other fragments can jam the face, and delay that by over 100 K. At 375 °C in r²SCAN+rVV10, where no growth is given, Mo starts to deposit within 200 more cycles, though perhaps not as the pure film. A functional was run so long at one temperature at most, so growth may start late at others too. Near or below the simulated amounts of C* and O*, DFT's layers rebuild the face or react, so their saturation is unsure, and a real face may go on reacting. Whether rev-vdW-DF2 has a window rests on which adsorbates are assumed to crowd each other.", "rev-vdW-DF2": {"outcomes": {"50 to 350 °C": "no growth of Mo, with solid C favoured", "375 to 650 °C": "self-limited growth"}, "°C": [100, 150, 200, 250, 300, 350, 400], "Mo in a cycle": [0, 0, 0, 0, 0, 0, 2.0], "Mo from the precursor alone, with no sink for its carbon": [0, 0, 0, 0, 0, 0, 0], "Mo from the precursor alone, if its residues can form solids, and its carbon graphite, with no barrier": [0, 3.0, 3.3, 12, 180, 140000, 130000], "C left in broken ligands by its first dose": [15, 16, 16, 16, 15, 13, 13], "at_350_°C_where_the_cycles_give_no_growth": {"left_on_each_nm2": {"C2*": 8.2, "O*": 7.9, "C*": 0.15}}}, "r²SCAN+rVV10": {"outcomes": {"50 to 375 °C": "no growth of Mo, with solid C favoured", "400 to 650 °C": "self-limited growth"}, "°C": [100, 150, 200, 250, 300, 350, 400], "Mo in a cycle": [0, 0, 0, 0, 0, 0, 2.1], "Mo from the precursor alone, with no sink for its carbon": [0, 0, 0, 0, 0, 0, 0], "Mo from the precursor alone, if its residues can form solids, and its carbon graphite, with no barrier": [0, 0, 3.0, 3.3, 10, 110, 1100], "C left in broken ligands by its first dose": [15, 16, 16, 16, 15, 14, 13], "at_375_°C_where_the_cycles_give_no_growth": {"left_on_each_nm2": {"O*": 10, "C2*": 8.2, "H*": 0.059, "C*": 0.056}, "Mo in a cycle, as the mean of the last 20 of 200 more": 2.1}}, "optB88-vdW": {"outcomes": {"50 to 375 °C": "no growth of Mo, with solid C favoured", "400 to 650 °C": "self-limited growth"}, "°C": [100, 150, 200, 250, 300, 350, 400], "Mo in a cycle": [0, 0, 0, 0, 0, 0, 2.0], "Mo from the precursor alone, with no sink for its carbon": [0.021, 0, 0, 0, 0, 0, 0], "Mo from the precursor alone, if its residues can form solids, and its carbon graphite, with no barrier": [0.0068, 0, 3.0, 3.6, 17, 210, 2000], "C left in broken ligands by its first dose": [10, 16, 16, 16, 16, 16, 15], "at_375_°C_where_the_cycles_give_no_growth": {"left_on_each_nm2": {"C2*": 9.1, "O*": 6.7}}}, "RPBE": {"outcomes": {"50 to 150 °C": "no growth of Mo, with solid Mo2C favoured", "175 to 500 °C": "no growth of Mo, with solid C favoured", "525 to 650 °C": "self-limited growth"}, "°C": [100, 150, 200, 250, 300, 350, 400], "Mo in a cycle": [0, 0, 0, 0, 0, 0, 0], "Mo from the precursor alone, with no sink for its carbon": [0, 0, 0, 0, 0, 0, 0], "Mo from the precursor alone, if its residues can form solids, and its carbon graphite, with no barrier": [0, 0, 0.043, 1.0, 6.6, 67, 500], "C left in broken ligands by its first dose": [12, 12, 13, 12, 12, 12, 12], "at_400_°C_where_the_cycles_give_no_growth": {"left_on_each_nm2": {"C2*": 5.4, "C*": 1.4, "O*": 0.14}}}, "rev-vdW-DF2, if every adsorbate crowds every other": {"50 to 600 °C": "no growth of Mo, with solid C favoured", "625 °C": "self-limited growth, with solid C favoured", "650 °C": "no growth of Mo, with solid MoO2 favoured"}}, "one_simulated_cycle": {"about": "Cycle 26 of rev-vdW-DF2's simulation at 400 °C, on each nm². Only the largest amounts are given.", "doses": [{"dose": "MoH2Cp2", "gases_given_off_less_taken_up": {"H2(g)": 12, "CO(g)": 5.8, "CO2(g)": 2.4, "MoH2Cp2(g)": -2.0}, "left_after_its_purge": {"O*": 11, "C2*": 4.0, "C*": 3.5}}, {"dose": "HCOOH", "gases_given_off_less_taken_up": {"HCOOH(g)": -12000000, "H2(g)": 12000000, "CO2(g)": 12000000, "CO(g)": 35, "H2O(g)": 1.9}, "left_after_its_purge": {"O*": 22}}]}, "simulated_window_up_to_400_°C": {"rev-vdW-DF2": "375 to 400 °C", "r²SCAN+rVV10": "400 °C", "optB88-vdW": "400 °C", "RPBE": "none", "agreement": "The functionals disagree on whether there is one.", "rev-vdW-DF2, if every adsorbate crowds every other": "none", "rev-vdW-DF2, if the steps whose tops weren't found have no barrier": "375 to 400 °C", "what the precursor's own deposition leaves of each window if its carbon can also become graphite with no barrier": {"rev-vdW-DF2": "none", "r²SCAN+rVV10": "none", "optB88-vdW": "none"}, "caveat": "Within rev-vdW-DF2's window, a long dose of the precursor by itself favours solid C. It might go on decomposing on that solid, which the model can't show, so a real window may end far lower.", "solids_within_a_cycle": "At 400 °C rev-vdW-DF2 favours solid C after MoH2Cp2, by 0.63 eV an atom; and MoO2 after HCOOH, by 0.60 eV an atom. The model keeps such atoms on top, for another dose to remove, so a real film may be less pure, or that solid."}}